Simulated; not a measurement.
{"formula": "SrNi2TeO6", "space_group": "R3", "property": "lattice thermal conductivity", "of": {"temperature_K": 600}, "method": {"name": "the phonons' Boltzmann equation with three-phonon, four-phonon and isotope scattering but none by spins, and wave-like tunnelling between branches, on forces from r²SCAN+U", "program": "The DFT code, phono3py 4.13 and FourPhonon 1.3, with our own scripts for the force constants", "known_error": "In our test of r²SCAN near 300 K on 7 crystals with such strongly damped phonons, it was typically a factor of 1.4 from the measured value, and mostly too low. None of those was a metal or a magnet, or held hydrogen."}, "notes": ["The crystal is taken as perfectly ordered, and any mixing of its elements on one kind of site, as in a solid solution, would usually lower the conductivity, and greatly if their masses differ widely.", "The conductivity is a mean over directions, for the perfect lattice as it is at 0 K, whether or not that survives to this temperature.", "The force constants were fitted to the forces in 70 randomly displaced supercells, with Born charges found by perturbation theory with PBEsol+U, on the crystal as relaxed in that, with a U of 6.2 eV on Ni.", "The forces are those of the antiferromagnetic state that was calculated, at 0 K. Heat that the spins carry is left out, and so is their scattering of phonons. That scattering would lower the lattice's part, above all where the spins are disordered. In our test at 300 K, MnF₂, MnO and MnTe, and NiO and Fe₂O₃ with a U, came out at 0.7 to 1.4 times their measured conductivities, but Cr₂O₃ at 3.4 times.", "The strongest bonds set the cubic forces' share, which says little of a loosely held atom.", "The carriers' medians are weighted by the heat that each mode carries, and that of the free path needn't be the product of the other two. These medians follow whichever modes still carry the heat, so more scattering can raise them.", "Branches are counted from the lowest at each wavevector.", "The phonons' mesh has 1,089 wavevectors, and a listed mode's share of the heat is that of all its equivalent wavevectors together. The modes nearest Γ also stand for the longer waves that the mesh misses, so their shares, and those of the lowest frequencies, depend on the mesh.", "Tunnelling between branches is in the conductivity, and is left out of the shares of the heat and of the medians.", "An element's sites are numbered in the order in which the structure lists them.", "The heat capacity and the diffusivity too are the vibrations' alone.", "Wavevectors q are in the reciprocal axes of the conventional cell.", "The values leave out spin–orbit coupling.", "The remaining notes are on the crystal's structure and ground state.", "In our tests on oxides of divalent Mn or Ni, the gap in r²SCAN with a U was mostly too narrow, by up to 1.8 eV.", "r²SCAN+U can choose the wrong magnetic order, or give one to a crystal that really has none."], "caution": "Some of these results are doubtful; see the notes after them.", "values": {"conductivity_W_per_m_K": 2.5, "conductivity_by_axis_W_per_m_K": {"a": 2.7, "b": 2.7, "c": 2.1}, "isotopically_pure_conductivity_W_per_m_K": 2.5, "conductivity_in_100_nm_grains_W_per_m_K": 2.0, "conductivity_by_axis_within_one_100_nm_grain_W_per_m_K": {"a": 2.1, "b": 2.1, "c": 1.6}, "frequency_below_which_heat_is_carried_in_100_nm_grains_cm-1": {"50%": 67, "90%": 163}, "percent_of_heat_by_the_lowest_three_branches_in_100_nm_grains": 84, "lattice_thermal_diffusivity_mm2_per_s": 0.76, "isochoric_heat_capacity_MJ_per_m3_K": 3.28, "heat_carriers": {"median_free_path_nm": 21, "median_speed_km_per_s": 3.2, "median_lifetime_ps": 5.4, "percent_of_heat_capacity_that_carries_half_the_heat": 0.37}, "frequency_below_which_heat_is_carried_cm-1": {"50%": 57, "90%": 140}, "percent_of_heat_by_frequency_cm-1": {"0 to 25": 10, "25 to 50": 33, "50 to 75": 22, "75 to 100": 16, "100 to 125": 7, "125 to 150": 3, "150 to 175": 2, "175 to 200": 2, "200 to 225": 1, "over 225": 4}, "percent_of_heat_by_branch": {"1": 17, "2": 36, "3": 35, "4": 2, "5": 2, "6": 1, "7 to 30": 7}, "modes_that_carry_the_most_heat": [{"branch": 3, "at": "q = (1/11, 0, 0)", "equivalent_wavevectors": 6, "frequency_cm-1": 43, "speed_km_per_s": 6.4, "lifetime_ps": 14, "percent_of_heat": 8.3}, {"branch": 2, "at": "q = (1/11, 0, 0)", "equivalent_wavevectors": 6, "frequency_cm-1": 23, "speed_km_per_s": 3.5, "lifetime_ps": 34, "percent_of_heat": 6.4}, {"branch": 3, "at": "q = (0, 0, 1/3)", "equivalent_wavevectors": 2, "frequency_cm-1": 44, "speed_km_per_s": 5.4, "lifetime_ps": 22, "percent_of_heat": 4.5}, {"branch": 2, "at": "q = (1/11, 0, 1/3)", "equivalent_wavevectors": 6, "frequency_cm-1": 34, "speed_km_per_s": 3.2, "lifetime_ps": 21, "percent_of_heat": 3.4}, {"branch": 3, "at": "q = (1/11, 0, 1/3)", "equivalent_wavevectors": 6, "frequency_cm-1": 59, "speed_km_per_s": 5.7, "lifetime_ps": 6.3, "percent_of_heat": 3.1}, {"branch": 1, "at": "q = (0, 1/11, 1/3)", "equivalent_wavevectors": 6, "frequency_cm-1": 33, "speed_km_per_s": 3.2, "lifetime_ps": 17, "percent_of_heat": 2.7}, {"branch": 2, "at": "q = (0, 1/11, 1/3)", "equivalent_wavevectors": 6, "frequency_cm-1": 35, "speed_km_per_s": 3.4, "lifetime_ps": 15, "percent_of_heat": 2.6}, {"branch": 3, "at": "q = (1/11, 1/11, 0)", "equivalent_wavevectors": 6, "frequency_cm-1": 72, "speed_km_per_s": 6.0, "lifetime_ps": 5.5, "percent_of_heat": 2.4}], "heat_capacity_weighted_anharmonic_linewidth_percent_of_frequency": 4.7, "cubic_forces_at_classical_thermal_displacements_percent_of_harmonic": 21, "four_phonon_percent_of_heat_carrying_phonons_scattering": 11, "tunnelling_percent_of_conductivity": 17}, "structure": {"cell": {"a": 5.36, "c": 14.193}, "sites": [["Sr", "3a", 0, 0, 0], ["Ni", "3a", 0, 0, 0.2545], ["Ni", "3a", 0, 0, 0.4566], ["Te", "3a", 0, 0, 0.7701], ["O", "9b", 0.0042, 0.5627, 0.0283], ["O", "9b", 0.0188, 0.3865, 0.5157]], "relaxed_in": "r²SCAN+U (U = 2.4 eV on Ni)", "starting_structure": "a calculated one from the Open Quantum Materials Database"}, "ground_state": {"method": "r²SCAN+U", "program": "dft", "energy_above_hull_meV_per_atom": 81, "magnetic_order": "antiferromagnetic"}, "notes_on_the_results": {"notes": ["The conductivity would be 10% higher without four-phonon scattering, and unchanged in the relaxation-time approximation.", "Our own correction for the longest sound waves, which phono3py's mesh samples poorly, gives 13% of the conductivity.", "The grains' walls are taken to scatter every phonon. The conductivity in grains includes 0.43 W/(m K) of tunnelling, which was calculated again with the walls' scattering added to the modes' widths. The values by axis within one grain include tunnelling.", "Tunnelling isn't calculated again for the mean values without four-phonon scattering and with one isotope of each element, but is held at 0.42 W/(m K).", "By the fitted force constants, the lowest optical mode at Γ is 135 cm⁻¹, moving the atoms mostly along c, with 75% of its kinetic energy on Sr and 15% on Ni (10% on Ni2); and the lowest mode of the waves that double the cell, at q = (1/2, 0, 1/2), is 74 cm⁻¹, with 50% of its kinetic energy on Sr, 21% on Te, 18% on O (14% on O1) and 11% on Ni. A mode can be low because its atoms are heavy, so these shares needn't show which atom is held most loosely.", "At 600 K its phonons are strongly damped. Heat then also shifts their frequencies, which is left out, and can change the value by a third or more.", "A separate calculation of its harmonic spectrum, by frozen waves, found no imaginary mode at its own wavevectors.", "The remaining notes are on the crystal's structure and ground state.", "The crystal lies 81 meV per atom above another structure of this formula, one from our own calculations in space group C2/m."]}, "run_times": {"this_property": ["Drawing of randomly displaced supercells: 2 s on 4 vCPUs (AMD EPYC).", "r²SCAN+U single point, 74 runs (spin-polarised): from 14 s (60 atoms, 6 k-points) to 93 s (80 atoms, 2×2×2 k-mesh) on 16 vCPUs, summing to 46 min.", "PBEsol+U single point (20 atoms, 49 k-points, spin-polarised): 11 s on 4 vCPUs (Intel Xeon).", "PBEsol+U single point (20 atoms, 196 k-points, spin-polarised): 13 s on 16 vCPUs (Intel Xeon).", "PBEsol+U relaxation (20 atoms, 49 k-points, spin-polarised, 6 steps): 10 s on 16 vCPUs (AMD EPYC).", "PBEsol+U single point with band energies, 2 runs (20 atoms, 196 k-points, spin-polarised): 13 s (bands at 10 k-points) and 22 s (bands at 46 k-points) on 16 vCPUs (AMD EPYC).", "PBEsol+U DFPT permittivity and Born charges with their ground state (20 atoms, 64 k-points, further k-points of its own for the field's response, spin-polarised): 48 s on 16 vCPUs (Intel Xeon).", "phono3py and FourPhonon, phonon Boltzmann transport with three-phonon scattering and randomly sampled four-phonon processes, after a fit of force constants to given forces (10 atoms, 1,089 three-phonon q-points): 3.4 min on 16 vCPUs (Intel Xeon).", "Together these used 14 vCPU-hours."]}}